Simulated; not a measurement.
{"formula": "Ga7BN8", "space_group": "Cm", "property": "lattice thermal conductivity", "of": {"temperature_K": 600}, "method": {"name": "the phonons' Boltzmann equation with three-phonon, four-phonon and isotope scattering, and wave-like tunnelling between branches, on forces from r²SCAN", "program": "The DFT code, phono3py 4.13 and FourPhonon 1.3, with our own scripts for the force constants", "known_error": "In our test of r²SCAN near 300 K on 44 crystals that are bonded in three dimensions, it lay typically 13% above single crystals' measured values and 50% above polycrystals', and one in ten was off by a factor of 2."}, "notes": ["The conductivity is the ordered model's. Scattering by disorder is left out, so the disordered alloy's may be several times lower, above all where it mixes unlike masses.", "The conductivity is a mean over directions, for the perfect lattice as it is at 0 K, whether or not that survives to this temperature.", "The force constants were fitted to the forces in 142 randomly displaced supercells, with Born charges found by perturbation theory with r²SCAN.", "The strongest bonds set the cubic forces' share, which says little of a loosely held atom.", "The carriers' medians are weighted by the heat that each mode carries, and that of the free path needn't be the product of the other two. These medians follow whichever modes still carry the heat, so more scattering can raise them.", "Branches are counted from the lowest at each wavevector.", "The phonons' mesh has 490 wavevectors, and a listed mode's share of the heat is that of all its equivalent wavevectors together. The modes nearest Γ also stand for the longer waves that the mesh misses, so their shares, and those of the lowest frequencies, depend on the mesh.", "Tunnelling between branches is in the conductivity, and is left out of the shares of the heat and of the medians. Tunnelling isn't calculated again for any figure in grains, with one isotope or without four-phonon scattering.", "The grains' walls are taken to scatter every phonon.", "This cell is nearly made up of copies of a smaller one, whose branches it folds together, so tunnelling's share isn't settled. In our test, on structures that a learned potential relaxed and with its forces, practically pure MgO, Si and AlN in cells of 16 to 64 atoms got 11 to 25% less conductivity than in their own cells, and up to 22% of it counted as tunnelling, against under 1%.", "Wavevectors q are in the reciprocal axes of the conventional cell.", "The remaining notes are on the crystal's structure and ground state.", "The gap in r²SCAN is typically 20 to 30% too narrow, by our tests."], "values": {"conductivity_W_per_m_K": 19, "conductivity_by_axis_W_per_m_K": {"a": 18, "b": 19, "c": 18}, "principal_conductivities_W_per_m_K": [18, 19, 21], "isotopically_pure_conductivity_W_per_m_K": 19, "conductivity_in_100_nm_grains_W_per_m_K": 11, "lattice_thermal_diffusivity_mm2_per_s": 5.5, "isochoric_heat_capacity_MJ_per_m3_K": 3.49, "heat_carriers": {"median_free_path_nm": 70, "median_speed_km_per_s": 4.1, "median_lifetime_ps": 13, "percent_of_heat_capacity_that_carries_half_the_heat": 0.66}, "frequency_below_which_heat_is_carried_cm-1": {"50%": 93, "90%": 197}, "percent_of_heat_by_frequency_cm-1": {"0 to 50": 17, "50 to 75": 22, "75 to 100": 14, "100 to 125": 15, "125 to 150": 11, "150 to 175": 6, "175 to 200": 7, "200 to 225": 4, "over 225": 5}, "percent_of_heat_by_branch": {"1": 24, "2": 30, "3": 24, "4": 2, "5": 1, "6": 2, "7 to 48": 18}, "modes_that_carry_the_most_heat": [{"branch": 2, "at": "q = (0, 1/7, 0)", "equivalent_wavevectors": 2, "frequency_cm-1": 35, "speed_km_per_s": 4.5, "lifetime_ps": 180, "percent_of_heat": 3.6}, {"branch": 1, "at": "q = (1/5, 0, 0)", "equivalent_wavevectors": 2, "frequency_cm-1": 40, "speed_km_per_s": 4.3, "lifetime_ps": 160, "percent_of_heat": 3.2}, {"branch": 1, "at": "q = (1/5, 1/7, −1/7)", "equivalent_wavevectors": 4, "frequency_cm-1": 46, "speed_km_per_s": 4.3, "lifetime_ps": 98, "percent_of_heat": 3.0}, {"branch": 3, "at": "q = (1/5, 0, −1/7)", "equivalent_wavevectors": 2, "frequency_cm-1": 58, "speed_km_per_s": 8.3, "lifetime_ps": 40, "percent_of_heat": 2.3}, {"branch": 3, "at": "q = (1/5, 1/7, 0)", "equivalent_wavevectors": 4, "frequency_cm-1": 92, "speed_km_per_s": 7.5, "lifetime_ps": 24, "percent_of_heat": 2.3}, {"branch": 2, "at": "q = (0, 1/7, 1/7)", "equivalent_wavevectors": 4, "frequency_cm-1": 53, "speed_km_per_s": 4.4, "lifetime_ps": 67, "percent_of_heat": 2.2}, {"branch": 3, "at": "q = (0, 0, 1/7)", "equivalent_wavevectors": 2, "frequency_cm-1": 71, "speed_km_per_s": 7.8, "lifetime_ps": 34, "percent_of_heat": 2.1}, {"branch": 3, "at": "q = (0, 1/7, 0)", "equivalent_wavevectors": 2, "frequency_cm-1": 60, "speed_km_per_s": 7.6, "lifetime_ps": 35, "percent_of_heat": 2.0}], "heat_capacity_weighted_anharmonic_linewidth_percent_of_frequency": 1.4, "cubic_forces_at_classical_thermal_displacements_percent_of_harmonic": 18, "four_phonon_percent_of_heat_carrying_phonons_scattering": 6, "tunnelling_percent_of_conductivity": null}, "structure": {"cell": {"a": 10.127, "b": 6.215, "c": 7.377, "beta": 133.1}, "sites": [["Ga", "2a", 0, 0, 0], ["Ga", "2a", 0.0972, 0, 0.6761], ["Ga", "2a", 0.5184, 0, 0.0025], ["Ga", "4b", 0.2661, 0.2506, 0.5136], ["Ga", "4b", 0.3446, 0.2446, 0.1737], ["B", "2a", 0.5934, 0, 0.6744], ["N", "2a", 0.3287, 0, 0.0038], ["N", "2a", 0.4301, 0, 0.6711], ["N", "2a", 0.792, 0, 0.9683], ["N", "2a", 0.9101, 0, 0.6752], ["N", "4b", 0.0777, 0.2775, 0.5267], ["N", "4b", 0.1548, 0.2452, 0.1754]], "relaxed_in": "r²SCAN", "starting_structure": "an ordered model of a disordered alloy, made by putting other elements into a structure from the Materials Project or the Crystallography Open Database and relaxing it with the learned potential PET-OMat"}, "ground_state": {"method": "r²SCAN", "program": "dft", "energy_above_hull_meV_per_atom": 136, "magnetic_order": "none"}, "notes_on_the_results": {"notes": ["The direction of the lowest principal value lies 21° from a.", "The conductivity would be 6% higher without four-phonon scattering, and unchanged in the relaxation-time approximation.", "Our own correction for the longest sound waves, which phono3py's mesh samples poorly, gives 15% of the conductivity.", "A separate calculation of its harmonic spectrum, by frozen waves, found no imaginary mode at its own wavevectors."]}, "run_times": {"this_property": ["Drawing of randomly displaced supercells: 2 s on 4 vCPUs (AMD EPYC).", "r²SCAN single point, 92 runs: from 6 s (80 atoms, 4 k-points) to 15 s (48 atoms, 18 k-points) on 16 vCPUs (AMD EPYC), summing to 15 min.", "r²SCAN single point, 54 runs: from 9 s (48 atoms, 4 k-points) to 20 s (48 atoms, 2×2×2 k-mesh) on 4 vCPUs (AMD EPYC), summing to 13 min.", "r²SCAN DFPT permittivity and Born charges with their ground state (16 atoms, 100 k-points, 100-point k-mesh for the density and further k-points of its own for the field's response): 20 s on 16 vCPUs (AMD EPYC).", "phono3py and FourPhonon, phonon Boltzmann transport with three-phonon scattering and randomly sampled four-phonon processes, after a fit of force constants to given forces (16 atoms, 490 three-phonon q-points): 9.0 min on 16 vCPUs (Intel Xeon).", "Together these used 7.2 vCPU-hours."]}}